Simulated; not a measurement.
{"formula": "Mg(OH)2", "space_group": "P-3m1", "property": "Seebeck coefficient against doping and temperature", "of": {"carriers": "electrons"}, "method": {"name": "Boltzmann equation at a constant relaxation time, on r²SCAN's bands with spin–orbit coupling and without rVV10", "program": "The DFT code and BoltzTraP2 26.3.1", "known_error": "In our only tests with gaps over 1 eV in r²SCAN, on three oxides and TiCoSb, whose gaps reach 2.2 eV, it fell short of all 14 measured coefficients, typically by a third."}, "notes": ["BoltzTraP2 interpolated the bands from 165 k-points that symmetry leaves distinct, and misses further points near the edges by about 1 meV.", "Each mass is that of one parabolic band with as many electrons and the same conductivity or Seebeck coefficient.", "The values without an axis are for grains of all orientations side by side.", "While one sign of carrier conducts, the coefficient depends on how the relaxation time changes with energy, and not on its length. The second set of values has scattering in proportion to the density of states, which in doped crystals missed measurements by more, nearly always falling short, and sometimes had the wrong sign.", "The highest power factor is sought among the dopings of 10¹⁷ to 10²¹ per cm³ that give the coefficient the carriers' own sign, and leave the Fermi level within 0.5 eV of the gap.", "Doping only moves the Fermi level in the static crystal's bands, which is crude at 10²¹ per cm³. Phonon drag and polarons are left out, and whether the crystal can be so doped or so heated isn't calculated.", "The remaining notes are on the crystal's structure and ground state.", "The gap in r²SCAN+rVV10 is typically 20 to 30% too narrow, by our tests."], "caution": "Some of these results are doubtful; see the notes after them.", "structure": {"cell": {"a": 3.134, "c": 4.612}, "sites": [["Mg", "1a", 0, 0, 0], ["O", "2d", "1/3", "2/3", 0.2249], ["H", "2d", "1/3", "2/3", 0.4333]], "relaxed_in": "r²SCAN+rVV10", "starting_structure": "a measured one from the Crystallography Open Database"}, "values": {"net_doping_per_cm3": [1e+18, 1e+19, 1e+20, 1e+21], "seebeck_coefficient_microvolt_per_K": {"300 K": [-392, -203, -63, null], "600 K": [-482, -287, -116, null], "900 K": [-536, -339, -157, null]}, "seebeck_coefficient_with_scattering_by_density_of_states_microvolt_per_K": {"300 K": [-343, -161, -40, null], "600 K": [-434, -241, -81, null], "900 K": [-486, -290, -115, null]}, "seebeck_coefficient_by_axis_microvolt_per_K": {"a": {"300 K": [-392, -202, -63, null], "600 K": [-482, -287, -116, null], "900 K": [-536, -339, -157, null]}, "c": {"300 K": [-392, -203, -63, null], "600 K": [-483, -288, -116, null], "900 K": [-536, -340, -158, null]}}, "conductivity_over_relaxation_time_1e18_per_ohm_m_s": {"300 K": [0.061, 0.61, 5.8, null], "600 K": [0.059, 0.59, 5.7, null], "900 K": [0.058, 0.58, 5.6, null]}, "conductivity_over_relaxation_time_by_axis_1e18_per_ohm_m_s": {"a": {"300 K": [0.063, 0.63, 6.0, null], "600 K": [0.062, 0.61, 5.9, null], "900 K": [0.06, 0.6, 5.8, null]}, "c": {"300 K": [0.056, 0.56, 5.4, null], "600 K": [0.055, 0.55, 5.3, null], "900 K": [0.054, 0.53, 5.2, null]}}, "fermi_level_above_the_conduction_band_bottom_eV": {"300 K": [-0.05, 0.02, 0.17, null], "600 K": [-0.16, -0.03, 0.15, null], "900 K": [-0.29, -0.1, 0.13, null]}, "conductivity_mass_in_electron_masses": {"300 K": [0.46, 0.46, 0.48, null], "600 K": [0.47, 0.48, 0.49, null], "900 K": [0.49, 0.49, 0.5, null]}, "seebeck_mass_in_electron_masses": {"300 K": [0.45, 0.46, 0.46, null], "600 K": [0.46, 0.46, 0.47, null], "900 K": [0.46, 0.46, 0.47, null]}, "highest_power_factor_over_relaxation_time_1e10_W_per_m_K2_s": {"300 K": 2.8, "600 K": 7.8, "900 K": 14}, "doping_at_that_power_factor_per_cm3": {"300 K": 3e+19, "600 K": 8e+19, "900 K": 1e+20}, "seebeck_coefficient_at_that_power_factor_microvolt_per_K": {"300 K": -129, "600 K": -133, "900 K": -134}, "gap_of_these_bands_eV": 5.31}, "ground_state": {"method": "r²SCAN+rVV10", "program": "dft", "energy_above_hull_meV_per_atom": 0, "magnetic_order": "none"}, "notes_on_the_results": {"notes": ["The bands have a gap of 5.31 eV, against a gap of 5.32 eV without spin–orbit coupling.", "Within 0.3 eV of their bottom, the conduction bands have minima at Γ (one valley).", "A null Seebeck coefficient at one doping is where the Fermi level would lie over 0.5 eV beyond the gap, which wasn't calculated.", "The remaining notes are on the crystal's structure and ground state.", "Learned potentials relaxed some other structures of this formula and put them higher, and DFT didn't calculate them, so one may still be lower."]}, "run_times": {"this_property": ["r²SCAN single point, 2 runs (5 atoms): 4 s (288 k-points) and 5 s (1,176 k-points) on 4 vCPUs (AMD EPYC).", "r²SCAN single point with band energies, 2 runs (5 atoms, 288 k-points): 3 s (bands at 4 k-points) and 5 s (bands at 192 k-points) on 4 vCPUs (AMD EPYC).", "r²SCAN+SOC single point with band energies, 3 runs (5 atoms, 288 k-points): from 7 s (bands at 6 k-points) to 9 s (bands at 56 k-points) on 4 vCPUs, summing to 24 s.", "BoltzTraP2, band interpolation and Boltzmann transport (5 atoms, 5 bands, 165 irreducible k-points): 9 s on 4 vCPUs (AMD EPYC).", "BoltzTraP2, band interpolation and search for valleys (5 atoms, 5 bands, 165 irreducible k-points): 5 s on 4 vCPUs (AMD EPYC).", "Together these used 3.7 vCPU-minutes."]}}